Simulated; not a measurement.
{"formula": "BiGaO3", "space_group": "P4mm", "property": "infrared spectrum", "method": {"name": "r²SCAN, from the harmonic vibrations at Γ and the Born charges", "program": "dft", "known_error": "In our tests of r²SCAN on 200 measured infrared and Raman lines of 41 crystals, half of the frequencies were within 1.6% and nine in ten within 7%, soft ones worst, but no intensity was compared with a measurement."}, "notes": ["By symmetry, the optical modes are B1, seen in Raman spectra alone; and 3A1 + 4E, seen in both Raman and infrared spectra.", "Only a few kinds of bond are examined in naming a mode's motion, so it may also stretch others.", "The lines are at their harmonic, transverse frequencies, and a negative one is imaginary. Stability away from Γ wasn't calculated. Intensities are areas, averaged over directions and for a mole of the formula as it's written. A relative one has the largest as 100, and is null where symmetry forbids the line. Brackets give the direction of the field that is absorbed. Only the main shares of the kinetic energy are given.", "r²SCAN can greatly overstate the polar distortion of a salt of Pb or Bi, and the frequencies and the static permittivity may then be well off.", "The values leave out spin–orbit coupling.", "The remaining notes are on the crystal's structure and ground state.", "With spin–orbit coupling a gap in r²SCAN is usually too narrow, so it needn't be nearer the real one than the gap without."], "caution": "Some of these results are doubtful; see the notes after them.", "structure": {"cell": {"a": 3.675, "c": 4.746}, "sites": [["Bi", "1a", 0, 0, 0], ["Ga", "1b", 0.5, 0.5, 0.4394], ["O", "1b", 0.5, 0.5, 0.8218], ["O", "2c", 0.5, 0, 0.2947]], "relaxed_in": "r²SCAN", "starting_structure": "a calculated one from the Open Quantum Materials Database"}, "values": {"infrared_active_lines": 7, "strongest_line_cm-1": null, "as_calculated_for_the_unstable_structure": {"strongest_line_cm-1": null, "its_intensity_km_per_mol": null, "total_intensity_km_per_mol": 4577, "highest_polar_longitudinal_frequency_cm-1": 704, "lines": [{"frequency_cm-1": -45, "symmetry": "E (⊥ c)", "relative_intensity": 100, "raman_active": true, "kinetic_energy": "O 52%, Bi 30%, Ga 17%"}, {"frequency_cm-1": 203, "symmetry": "E (⊥ c)", "relative_intensity": 48, "raman_active": true, "kinetic_energy": "Ga 47%, O 47%"}, {"frequency_cm-1": 232, "symmetry": "A1 (∥ c)", "relative_intensity": 2, "raman_active": true, "kinetic_energy": "Ga 50%, Bi 34%, O 15%"}, {"frequency_cm-1": 339, "symmetry": "B1", "relative_intensity": null, "raman_active": true, "kinetic_energy": "O 100%"}, {"frequency_cm-1": 352, "symmetry": "E (⊥ c)", "relative_intensity": 88, "raman_active": true, "kinetic_energy": "O 89%"}, {"frequency_cm-1": 420, "symmetry": "A1 (∥ c)", "relative_intensity": 63, "raman_active": true, "kinetic_energy": "O 79%, Ga 20%"}, {"frequency_cm-1": 612, "symmetry": "E (⊥ c)", "relative_intensity": 8, "raman_active": true, "kinetic_energy": "O 97%", "motion": "stretches Ga–O"}, {"frequency_cm-1": 656, "symmetry": "A1 (∥ c)", "relative_intensity": 13, "raman_active": true, "kinetic_energy": "O 91%", "motion": "stretches Ga–O"}]}}, "ground_state": {"method": "r²SCAN", "program": "dft", "energy_above_hull_meV_per_atom": 35, "magnetic_order": "none"}, "notes_on_the_results": {"notes": ["The mode at 45i cm⁻¹ would give the strongest line if its frequency were real. The second strongest line, at 352 cm⁻¹, is 88% as strong as the strongest, so a small error could make them change places. No line or strength counts as a value, since the structure is unstable.", "The Born charges, as means over directions and each element's atoms, are 4.66 for Bi, 3.18 for Ga and −2.62 for O. A line's dipole needn't follow from the mean Born charges, since their principal values run from 3.01 to 5.49 for Bi and from −3.10 to −2.09 for O.", "An imaginary frequency means that in r²SCAN the crystal would distort along that vibration. Moving the atoms along the vibration at 45i cm⁻¹ would lower the space group to Cm or Pm, or further, depending on how its components are combined.", "The remaining notes are on the crystal's structure and ground state.", "Another structure of this formula, a measured one (COD 4002370) in space group Pcca, lies 19 meV per atom below the crystal.", "Without spin–orbit coupling, a wide gap in r²SCAN of an oxide of Bi is typically within about 10% of the measured edge of absorption."]}, "run_times": {"this_property": ["r²SCAN DFPT Γ-point phonons, permittivity and Born charges with their ground state (5 atoms, 150 k-points, further k-points of its own for the field's response): 31 s on 4 vCPUs (AMD EPYC)."]}}